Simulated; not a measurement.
{"formula": "Li2Ca2IrO6", "space_group": "C2/m", "property": "effective masses", "method": {"name": "r²SCAN without spin–orbit coupling or phonons, as the bare bands' conductivity masses, averaged over each edge's carriers at 300 K", "program": "The DFT code and BoltzTraP2 26.3.1"}, "notes": ["A carrier's mass is the harmonic mean over directions.", "The distance to the next band is the least at one k-point, among the states within 0.1 eV of the edge.", "Spin–orbit coupling on its heavy atoms can change the masses markedly.", "The moments are held in their order, which a real crystal may have lost at 300 K. Another order, even of nearly the same energy, can halve or double a heavy mass.", "Values are capped at 50 mₑ. A heavier mass is only rough, and the interpolation's noise can make it far too light.", "The remaining notes are on the crystal's structure and ground state.", "With spin–orbit coupling a gap in r²SCAN is usually too narrow, so it needn't be nearer the real one than the gap without.", "The magnetic orders were compared without spin–orbit coupling, which is strong on Ir, and can change which is lowest.", "r²SCAN can choose the wrong magnetic order, or give one to a crystal that really has none."], "caution": "Some of these results are doubtful; see the notes after them.", "values": {"electron_mass_mₑ": 9.2, "electron_masses_by_direction_mₑ": {"along a": 3.4, "along b": "over 50", "normal to the ab plane": "over 50"}, "electron_density_of_states_mass_mₑ": 13, "effective_density_of_conduction_states_at_300_K_per_cm3": 1.2e+21, "distance_to_the_next_conduction_band_of_its_spin_eV": 0.02, "hole_mass_mₑ": 12, "hole_masses_by_direction_mₑ": {"along b": 9.6, "at 3° from c": 10, "at 3° from the normal to the bc plane": 22}, "hole_density_of_states_mass_mₑ": 9.2, "effective_density_of_valence_states_at_300_K_per_cm3": 7e+20, "distance_to_the_next_valence_band_of_its_spin_eV": 0.08}, "structure": {"cell": {"a": 5.706, "b": 9.864, "c": 5.129, "beta": 103.7}, "sites": [["Li", "4g", 0, 0.1229, 0], ["Ca", "4h", 0, 0.3374, 0.5], ["Ir", "2c", 0, 0, 0.5], ["O", "4i", 0.223, 0, 0.2684], ["O", "8j", 0.1822, 0.1446, 0.7167]], "relaxed_in": "r²SCAN", "starting_structure": "a calculated one from the Alexandria database"}, "ground_state": {"method": "r²SCAN", "program": "dft", "energy_above_hull_meV_per_atom": 89, "magnetic_order": "antiferromagnetic"}, "notes_on_the_results": {"notes": ["Electrons: 3.37 mₑ along a, 51 along b and 93 normal to the ab plane, with a harmonic mean of 9.17. Their density-of-states mass, with all bands and valleys, is 12.8 mₑ. At the edge's own wavevector, the next band of its spin lies 0.18 eV higher. Among the states within 0.1 eV of the edge, that vertical distance falls to about 0.02 eV.", "The gap of these bands, 1.07 eV, is well under HSE06's, 2.31, so their edges may be other states than the real ones, or have other shapes.", "The magnetic cell is twice as large as the crystal's primitive cell. That folds the bands, so the next band can be the same one, brought from another wavevector.", "The remaining notes are on the crystal's structure and ground state.", "Without a U, the gap in r²SCAN of a compound with moments on an open d shell can be several times too narrow."], "on_the_method": {"known_error": "We have no test on magnets or on bands as narrow as its electrons' and holes', whose masses depend strongly on the functional, and whose real carriers often hop as small polarons."}}, "run_times": {"this_property": ["r²SCAN single point with band energies, 6 runs (22 atoms, 144 k-points, spin-polarised): from 12 s (bands at 1 k-point) to 1.9 min (bands at 297 k-points) on 16 vCPUs (Intel Xeon), summing to 5.8 min.", "BoltzTraP2, band interpolation and Boltzmann transport (22 atoms, 12 bands, 348 irreducible k-points): 7 s on 4 vCPUs (AMD EPYC).", "Together these used 94 vCPU-minutes."]}}